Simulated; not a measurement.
{"formula": "RbPb2Br5", "space_group": "I4/mcm", "property": "an insulator's quasiparticle gap, with spin–orbit coupling", "method": {"name": "G₀W₀ with spin–orbit coupling, starting from the crystal as relaxed in r²SCAN+rVV10", "program": "dft", "run_in": "G₀W₀ with spin–orbit coupling", "as_run": ["G₀W₀ from r²SCAN, by the DFT code, on the structure that r²SCAN+rVV10 relaxed in the DFT code, with the screening's full dependence on frequency and without phonons. Each band edge is then moved as spin–orbit coupling moves it in r²SCAN."], "by_quantity": ["band gap, least direct gap: G₀W₀ from r²SCAN, plus r²SCAN's shift by spin–orbit coupling"], "in_general": "One step of many-body perturbation theory corrects the band edges, usually r²SCAN's. With elements beyond Ni, each then moves as spin–orbit coupling moves it in r²SCAN. Excitons and phonons are left out. On 23 heavy-atom crystals it missed measured gaps by 0.2 eV on average and 0.9 at worst, mostly too wide. Beyond those, CsF's was 0.8 too narrow. Copper's filled d levels make gaps about 1 eV too narrow, probably partly because our basis is incomplete. The DFT code calculates the quasiparticle levels, and r²SCAN's with and without the coupling. Our own scripts extrapolate the first in plane waves and k-points, interpolate them onto the crystal's denser bands, and add the coupling's effect.", "caveats": ["No parameter was fitted to measurement, but r²SCAN is G₀W₀'s usual start here because it came nearest to measured gaps in tests, which may have included this crystal."]}, "notes": ["G₀W₀ from r²SCAN, by the DFT code, on the structure that r²SCAN+rVV10 relaxed in the DFT code, with the screening's full dependence on frequency and without phonons. Each band edge is then moved as spin–orbit coupling moves it in r²SCAN."], "structure": {"cell": {"a": 8.394, "c": 14.41}, "sites": [["Rb", "4a", 0, 0, 0.25], ["Pb", "8h", 0.1633, 0.6633, 0], ["Br", "4c", 0, 0, 0], ["Br", "16l", 0.1549, 0.6549, 0.3629]], "relaxed_in": "r²SCAN+rVV10", "starting_structure": "a measured one from the Crystallography Open Database"}, "values": {"band_gap_by_G₀W₀_plus_r²SCAN's_shift_by_spin–orbit_coupling_in_eV": 4.13, "least_direct_gap_by_G₀W₀_plus_r²SCAN's_shift_by_spin–orbit_coupling_in_eV": 4.26, "excess_of_the_least_direct_gap_over_the_band_gap_by_G₀W₀_plus_r²SCAN's_shift_by_spin–orbit_coupling_in_eV": 0.13}, "notes_on_the_results": {"notes": ["Band gap in G₀W₀, with spin–orbit coupling: 4.13 eV, indirect, from a point near k = (0.56, 0, 0.03) to the zone-boundary point k = (0, 0, 1). The least direct gap is 4.26 eV, at the zone-boundary point k = (0, 0, 1). Here k is in the reciprocal axes of the conventional cell. Without the coupling the band gap is 4.73 eV. The steps and the error that follow are of that gap.", "In r²SCAN without rVV10, G₀W₀'s two edge states lie 3.38 eV apart. With bare exact exchange in place of r²SCAN's exchange and correlation they would lie 9.6 eV apart, so screening takes back 4.9 eV. The quasiparticles' weights Z are 0.78 at the top and 0.82 at the bottom.", "Convergence: 16 k-points, with the screening and the empty bands cut off at 100 eV, give an unconverged 4.43 eV. Extrapolating the mesh, from 8 and 16 points, changes that by −0.03 eV. Extrapolating the basis, by runs with harder PAW files and cutoffs of up to 260 eV on a coarser mesh, and by a remainder that is fitted to higher cutoffs in small cells, changes it by +0.33 eV. The numerical error is about ±0.08 eV, mostly from the basis."], "on_the_method": {"caveats": ["The numerical error is about ±0.08 eV, mostly from the basis."], "uncertainty_of_the_calculation": {"band gap": "0.08 eV"}}}, "run_times": {"this_calculation": ["G₀W₀@r²SCAN quasiparticle energies with their ground state, 3 runs (16 atoms): from 15 s (1 k-point, 1,225 bands, 100 eV screening cutoff) to 81 s (2×2×2 k-mesh, 1,225 bands, 100 eV screening cutoff) on 4 vCPUs, summing to 2.1 min.", "G₀W₀@r²SCAN quasiparticle energies with their ground state, 2 runs (16 atoms): 28 s (1 k-point, 2,581 bands, 165 eV screening cutoff) and 93 s (16 k-points, 1,225 bands, 100 eV screening cutoff) on 16 vCPUs (Intel Xeon).", "G₀W₀@r²SCAN quasiparticle energies with their ground state (16 atoms, 1 k-point, 4,970 bands, 260 eV screening cutoff): 60 s on 60 vCPUs (AMD EPYC).", "r²SCAN+rVV10 single point with band energies, 2 runs (16 atoms, 16 k-points, bands at 2 k-points): 9 s each on 4 vCPUs (Intel Xeon).", "r²SCAN single point, 2 runs (16 atoms): 7 s (16 k-points) and 13 s (75 k-points) on 4 vCPUs (AMD EPYC).", "r²SCAN single point with band energies, 2 runs (16 atoms, 16 k-points): 7 s (bands at 31 k-points) and 9 s (bands at 38 k-points) on 16 vCPUs (AMD EPYC).", "r²SCAN single point with band energies, 2 runs (16 atoms, 16 k-points): 7 s (bands at 2 k-points) and 17 s (bands at 26 k-points) on 4 vCPUs.", "r²SCAN+SOC single point with band energies (16 atoms, 16 k-points, with a search for the band edges over many further k-points): 23 s on 16 vCPUs (AMD EPYC).", "Together these used 1.9 vCPU-hours."]}}